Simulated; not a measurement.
{"material": "amorphous SiO₂/largely crystalline HfO₂ with an oxide layer of 50% Hg and 50% Mo", "family": "dipole layers between amorphous silica and largely crystalline hafnia", "design": {"dopant": "Mo", "codopant": "Hg", "share": 50}, "added_cations_1e14_per_cm2": {"Hg": 3.63, "Mo": 3.63}, "method": "Learned potentials made this structure. NEP89 quenched the two films, and PET-MAD relaxed them, and then, with every mass set to 25 u, melted the middle of the stack at 5000 K, held it at 3200 K for 4.5 ps, cooled it to 1400 K in 9 ps and then to 100 K, and relaxed it. r²SCAN at 500 eV (PAW, Γ point, dipole correction) then relaxed it for up to 12 steps, towards 0.12 eV/Å. Atoms tagged 0 stayed where the potentials put them, and those tagged 2 moved as one body. The undoped stacks' and crystalline oxides' values were calculated beforehand in the DFT code, with the same PAW files. A threshold shift is the vacuum step of a blank, which is the same stack with a layer of HfO₂, less this stack's.", "check_against_measurements": "This method missed its check: for six elements, differences between mean shifts were 0.32 V off, where 0.25 was allowed and predicting no change gives 0.44. That supports a large change's direction, and not its size. The other quantities are unchecked. No measured shift was compared for Hg. No measured shift was compared for Mo.", "limits": "There is no silicon channel, gate metal or fixed charge, and the layer was put at the interface by hand. The potentials have no explicit long-range electrostatics. PET-MAD's energies favour large dipoles more than r²SCAN's do, so it probably exaggerates differences between layers. The slab's free faces can set its gap. The melt's height is fixed by an assumed volume for each oxide, which the added thickness mostly repeats.", "note": "This is one small glass. Its step scatters from glass to glass by 0.6 to 1.2 V, depending on the layer, so only the mean of many is a prediction. A state's shares are as the DFT code divides it among the atoms, and another division would give other shares.", "zero_of_the_shifts": "The blank only adds HfO₂ to HfO₂, which should shift nothing, yet its vacuum step lies 0.26 ± 0.05 V from that of the stack with no layer, for an unknown cause. So the zero of these shifts is unsure by about that much, and those from the blank were mostly more negative than the measured ones.", "threshold_shift_of_all_cells_V": {"mean": -0.669, "standard_error": 0.073, "cells": 98, "mean_from_the_stack_with_no_layer": -0.416}, "r2SCAN": {"vacuum_step_hafnia_less_silica_eV": -1.29, "slab_gap_eV": 0.375, "highest_filled_state_shares": {"Si": 0.0, "O": 0.94, "Hf": 0.04, "Hg": 0.02, "Mo": 0.0}, "lowest_empty_state_shares": {"Si": 0.0, "O": 0.73, "Hf": 0.03, "Hg": 0.24, "Mo": 0.0}, "threshold_shift_V": -1.015, "largest_force_left_eV_per_angstrom": 0.17, "dopants": {"Hg": {"effective_coordination_number": 3.01, "oxygen_bond_angstrom": 2.212, "share_of_its_oxygens_on_Si": 0.15, "share_of_its_oxygens_on_Hf": 0.85}, "Mo": {"effective_coordination_number": 4.18, "oxygen_bond_angstrom": 1.812, "share_of_its_oxygens_on_Si": 0.39, "share_of_its_oxygens_on_Hf": 0.28}}, "Si_O_Si_bridges": 42, "oxygens_on_one_Si": 12, "O_O_bonds": 0}, "structure_from_the_learned_potentials": {"cell_angstrom": [10.5, 10.5, 30.0], "elements": "Si O Si Si Si O O Si O O Si O O O O O Si O Si O O O O Si O Si Si O O O O Si O O O Si Si Si O O O Si Si Si Si O Si O O O O O O Si O O Si O O O O O O O O O Si O O Si O O Hf Hf O O O O Hf O Hf O O O O O O O Hf O O O O Hf Hf O O O Hf Hf O O Hf Hf O O O Hf O O O O O O O Hf Hf O Hf O O O O O O O O Hf O Hf O Hf Hf O O Hf O Hf O Hf O Hf Hf O O Hg O O O O O O Mo O Hg O Hg O O Mo Mo O Hg O O Mo O O", "tags": "000101000001100001110101011000110100001110110110101011000011010011101011212221211122111211212222122122212211221122212211112211121211211221221111111111111111111111111111", "positions_angstrom": [[4.517, 4.554, 6.266], [3.075, 4.313, 6.96], [4.161, 9.939, 6.284], [7.883, 9.728, 12.907], [8.043, 7.101, 6.349], [4.11, 0.865, 10.346], [4.951, 3.144, 5.61], [3.866, 0.668, 8.764], [1.1, 3.578, 8.626], [8.564, 9.489, 8.715], [5.426, 1.963, 6.627], [9.954, 0.422, 10.483], [9.984, 3.101, 10.577], [9.339, 2.092, 8.355], [1.422, 2.11, 6.519], [8.844, 5.83, 5.753], [1.598, 0.598, 7.1], [4.5, 0.218, 14.828], [3.108, 1.385, 11.543], [7.752, 9.705, 11.272], [9.036, 8.365, 6.411], [1.939, 4.949, 12.566], [6.899, 2.22, 7.192], [7.016, 2.997, 15.606], [2.257, 0.732, 8.578], [5.648, 5.895, 11.287], [9.04, 9.609, 10.284], [7.51, 6.721, 7.847], [4.508, 1.939, 7.981], [8.569, 0.456, 6.458], [8.627, 2.653, 15.542], [10.131, 7.774, 12.334], [5.689, 4.797, 7.373], [6.956, 5.088, 11.846], [2.621, 10.382, 6.064], [6.006, 6.187, 8.146], [9.541, 4.578, 6.468], [8.461, 1.982, 6.973], [5.614, 7.3, 12.037], [4.326, 5.04, 11.561], [9.904, 8.291, 10.796], [9.264, 9.726, 7.248], [3.429, 4.295, 12.685], [5.454, 7.902, 13.537], [1.624, 3.633, 7.074], [1.677, 1.742, 10.914], [0.106, 1.696, 11.241], [5.227, 0.574, 5.812], [5.791, 6.1, 9.71], [0.638, 4.596, 6.209], [3.582, 2.729, 12.307], [5.017, 7.252, 7.425], [1.206, 7.672, 12.861], [3.389, 9.947, 13.962], [9.304, 4.631, 8.102], [4.519, 5.859, 5.275], [5.155, 7.275, 5.798], [0.322, 10.137, 7.292], [3.295, 6.728, 16.226], [3.946, 8.469, 13.643], [6.736, 7.377, 5.414], [4.001, 4.534, 14.168], [4.384, 8.617, 5.377], [4.37, 9.854, 7.923], [9.142, 8.7, 13.237], [9.958, 6.147, 12.664], [1.008, 6.059, 13.312], [8.979, 3.137, 5.952], [6.313, 1.905, 16.498], [10.008, 3.449, 8.987], [3.022, 0.172, 12.578], [5.7, 6.837, 14.714], [3.62, 3.101, 23.204], [1.807, 1.708, 20.618], [8.863, 1.69, 22.719], [3.622, 1.729, 24.679], [1.872, 4.219, 22.902], [3.287, 9.836, 17.243], [0.121, 3.104, 23.2], [8.724, 5.325, 18.957], [3.712, 4.223, 19.14], [3.71, 4.389, 17.147], [5.368, 1.69, 22.718], [3.618, 6.989, 24.65], [2.026, 9.974, 14.893], [0.823, 1.818, 15.319], [3.242, 1.826, 16.665], [1.875, 9.476, 22.89], [5.403, 6.754, 20.555], [7.107, 2.884, 21.091], [7.12, 4.549, 24.723], [0.202, 5.587, 20.501], [3.617, 4.547, 24.725], [0.123, 8.359, 23.171], [5.368, 5.697, 24.288], [8.868, 4.216, 22.908], [5.172, 0.274, 18.782], [3.626, 9.785, 24.709], [8.873, 0.434, 24.296], [0.002, 4.156, 19.111], [5.368, 4.217, 22.912], [0.122, 4.549, 24.717], [7.123, 8.356, 23.175], [4.787, 5.291, 15.767], [0.119, 6.989, 24.642], [5.366, 6.944, 22.696], [0.084, 2.935, 21.101], [7.105, 4.176, 19.476], [5.377, 9.474, 22.893], [1.872, 6.949, 22.692], [8.149, 0.706, 13.487], [3.378, 0.396, 20.498], [7.117, 1.731, 24.68], [0.124, 9.786, 24.709], [0.122, 1.73, 24.67], [5.323, 1.49, 20.486], [3.624, 8.356, 23.172], [7.117, 6.989, 24.651], [5.218, 0.318, 16.686], [3.671, 8.14, 21.084], [6.459, 2.989, 14.036], [5.384, 2.913, 19.123], [8.864, 6.945, 22.693], [7.127, 9.786, 24.714], [2.024, 5.763, 18.614], [3.644, 2.866, 21.049], [0.306, 4.683, 17.128], [1.872, 5.697, 24.281], [1.94, 8.378, 19.195], [7.117, 3.103, 23.206], [7.216, 0.485, 20.461], [8.906, 1.547, 20.634], [8.87, 5.697, 24.283], [3.558, 5.64, 20.627], [0.127, 0.518, 20.348], [5.375, 0.435, 24.297], [1.876, 1.692, 22.717], [8.865, 6.793, 20.536], [8.872, 9.474, 22.891], [1.876, 0.435, 24.294], [8.876, 2.814, 19.068], [1.839, 6.889, 20.535], [3.703, 9.282, 19.276], [7.126, 8.026, 21.064], [7.147, 5.546, 20.926], [10.415, 9.333, 18.807], [8.847, 7.961, 18.851], [0.803, 7.576, 16.923], [9.009, 3.479, 13.076], [1.124, 5.778, 14.898], [5.518, 5.378, 18.995], [0.926, 0.544, 17.744], [2.081, 0.581, 16.432], [0.031, 1.428, 12.837], [7.152, 9.35, 18.969], [7.218, 2.301, 11.24], [7.722, 7.853, 16.022], [5.188, 8.01, 18.999], [6.572, 9.086, 13.603], [7.41, 3.411, 12.5], [9.709, 1.422, 14.587], [9.604, 10.466, 15.434], [9.09, 5.748, 16.264], [6.646, 4.459, 16.189], [0.075, 8.006, 21.118], [1.693, 6.151, 16.772], [1.841, 3.091, 19.145], [6.641, 9.506, 16.692]]}, "structure_after_r2SCAN": {"cell_angstrom": [10.5, 10.5, 30.0], "elements": "Si O Si Si Si O O Si O O Si O O O O O Si O Si O O O O Si O Si Si O O O O Si O O O Si Si Si O O O Si Si Si Si O Si O O O O O O Si O O Si O O O O O O O O O Si O O Si O O Hf Hf O O O O Hf O Hf O O O O O O O Hf O O O O Hf Hf O O O Hf Hf O O Hf Hf O O O Hf O O O O O O O Hf Hf O Hf O O O O O O O O Hf O Hf O Hf Hf O O Hf O Hf O Hf O Hf Hf O O Hg O O O O O O Mo O Hg O Hg O O Mo Mo O Hg O O Mo O O", "tags": "000101000001100001110101011000110100001110110110101011000011010011101011212221211122111211212222122122212211221122212211112211121211211221221111111111111111111111111111", "positions_angstrom": [[4.517, 4.554, 6.266], [3.075, 4.313, 6.96], [4.161, 9.939, 6.284], [7.807, 9.743, 12.891], [8.043, 7.101, 6.349], [4.089, 0.914, 10.341], [4.951, 3.144, 5.61], [3.866, 0.668, 8.764], [1.1, 3.578, 8.626], [8.564, 9.489, 8.715], [5.426, 1.963, 6.627], [9.912, 0.436, 10.514], [9.902, 3.131, 10.58], [9.339, 2.092, 8.355], [1.422, 2.11, 6.519], [8.844, 5.83, 5.753], [1.598, 0.598, 7.1], [4.524, 0.313, 14.615], [3.056, 1.473, 11.476], [7.69, 9.755, 11.264], [9.036, 8.365, 6.411], [1.683, 4.866, 12.492], [6.899, 2.22, 7.192], [6.814, 3.086, 15.711], [2.257, 0.732, 8.578], [5.44, 5.919, 11.257], [8.988, 9.635, 10.279], [7.51, 6.721, 7.847], [4.508, 1.939, 7.981], [8.569, 0.456, 6.458], [8.443, 2.823, 15.528], [10.027, 7.799, 12.315], [5.689, 4.797, 7.373], [6.574, 4.946, 11.924], [2.621, 10.382, 6.064], [6.006, 6.187, 8.146], [9.541, 4.578, 6.468], [8.461, 1.982, 6.973], [5.531, 7.316, 12.023], [4.0, 5.25, 11.448], [9.809, 8.299, 10.783], [9.264, 9.726, 7.248], [3.235, 4.378, 12.584], [5.334, 7.946, 13.501], [1.624, 3.633, 7.074], [1.605, 1.827, 10.899], [0.038, 1.743, 11.229], [5.227, 0.574, 5.812], [5.778, 6.099, 9.714], [0.638, 4.596, 6.209], [3.558, 2.828, 12.218], [5.017, 7.252, 7.425], [1.104, 7.623, 12.787], [3.315, 10.055, 13.867], [9.304, 4.631, 8.102], [4.519, 5.859, 5.275], [5.155, 7.275, 5.798], [0.322, 10.137, 7.292], [3.068, 6.948, 16.066], [3.839, 8.563, 13.574], [6.736, 7.377, 5.414], [3.82, 4.676, 14.058], [4.384, 8.617, 5.377], [4.37, 9.854, 7.923], [9.108, 8.791, 13.232], [9.76, 6.19, 12.663], [0.827, 6.03, 13.238], [8.979, 3.137, 5.952], [6.271, 1.91, 16.613], [10.008, 3.449, 8.987], [2.908, 0.258, 12.498], [5.513, 6.901, 14.709], [3.215, 3.494, 23.031], [1.415, 2.03, 20.439], [8.458, 2.083, 22.546], [3.217, 2.122, 24.505], [1.468, 4.612, 22.729], [3.18, 10.125, 17.092], [-0.284, 3.498, 23.026], [8.358, 5.785, 18.785], [3.283, 4.54, 19.053], [3.165, 4.637, 16.997], [4.964, 2.084, 22.545], [3.213, 7.382, 24.476], [1.967, 10.218, 14.817], [0.706, 2.145, 15.188], [3.233, 2.029, 16.416], [1.47, 9.869, 22.717], [4.977, 7.08, 20.399], [6.683, 3.229, 20.874], [6.716, 4.943, 24.55], [-0.205, 5.974, 20.385], [3.212, 4.94, 24.551], [-0.281, 8.752, 22.997], [4.964, 6.09, 24.115], [8.464, 4.609, 22.734], [5.053, 0.472, 18.737], [3.222, 10.178, 24.535], [8.468, 0.828, 24.123], [-0.387, 4.541, 18.993], [4.964, 4.61, 22.739], [-0.282, 4.942, 24.544], [6.718, 8.749, 23.001], [4.481, 5.417, 15.725], [-0.285, 7.382, 24.469], [4.961, 7.337, 22.523], [-0.318, 3.312, 20.914], [6.713, 4.568, 19.228], [4.973, 9.867, 22.72], [1.468, 7.342, 22.519], [8.028, 0.73, 13.518], [3.043, 0.806, 20.159], [6.713, 2.124, 24.506], [-0.28, 10.18, 24.535], [-0.282, 2.123, 24.496], [4.954, 1.908, 20.387], [3.22, 8.75, 22.999], [6.713, 7.382, 24.478], [4.97, 0.452, 16.501], [3.258, 8.507, 20.907], [6.204, 2.976, 14.167], [4.972, 3.22, 18.938], [8.46, 7.338, 22.52], [6.722, 10.179, 24.54], [1.686, 6.057, 18.551], [3.262, 3.222, 20.876], [0.054, 4.86, 17.024], [1.467, 6.09, 24.108], [1.552, 8.683, 18.998], [6.713, 3.496, 23.032], [6.906, 0.794, 20.369], [8.574, 1.973, 20.473], [8.465, 6.09, 24.11], [3.178, 5.973, 20.529], [-0.283, 0.895, 20.118], [4.971, 0.828, 24.124], [1.472, 2.086, 22.544], [8.453, 7.195, 20.393], [8.468, 9.867, 22.718], [1.471, 0.828, 24.121], [8.472, 3.228, 18.892], [1.44, 7.234, 20.4], [3.301, 9.582, 19.082], [6.723, 8.411, 20.867], [6.736, 5.903, 20.705], [10.147, 9.664, 18.544], [8.297, 8.607, 18.758], [0.543, 7.68, 16.742], [8.707, 3.383, 13.031], [0.944, 5.767, 14.816], [5.069, 5.707, 18.78], [0.901, 0.838, 17.636], [1.86, 1.006, 16.184], [-0.087, 1.506, 12.836], [6.719, 9.835, 18.846], [6.83, 2.149, 11.333], [7.504, 7.878, 16.023], [4.803, 8.326, 18.848], [6.508, 9.082, 13.595], [7.063, 3.29, 12.549], [9.495, 1.611, 14.505], [9.547, 10.736, 15.484], [8.956, 5.818, 15.876], [6.304, 4.503, 16.313], [-0.349, 8.402, 20.897], [1.5, 6.28, 16.659], [1.442, 3.42, 19.015], [6.378, 9.526, 16.758]]}, "run_times": ["melt and quench of 2 cells with the learned potential PET-MAD, 64 runs (168 atoms): 3,523 to 6,731 s each on 4 vCPUs (AMD EPYC, Intel Xeon).", "r²SCAN relaxation, 121 runs (168 atoms): 166 to 1,417 s each on 16 vCPUs (AMD EPYC, Intel Xeon).", "HSE06 single point, 3 runs (168 atoms): 482 to 1,076 s each on 16 vCPUs (AMD EPYC, Intel Xeon)."]}